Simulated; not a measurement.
{"material": "amorphous Zn₃₆Mg₂₇Sn₂₂In₁₅ oxide", "nominal_atomic_percent": {"In": 6.54, "Mg": 11.76, "O": 56.43, "Sn": 9.59, "Zn": 15.69}, "how_its_cells_were_made": "The learned potential PET-MAD-S 1.6 cooled 6 melts of about 101 atoms (starting temperature 3100 to 3700 K) at 68 to 220 K/ps, with its pressure corrected to DFT's, to 45% of their starting temperature, and then to 300 K in a few ps. VASP, in r²SCAN+rVV10 without spin, then relaxed each glass's atoms and volume at 0 K. Springs kept the hot anions from pairing. So fast a quench leaves more disorder than a real glass has, and the composition may really crystallise or unmix.", "cell": "Number 2 of 6. One cell's values scatter about the glass's.", "atoms_in_the_cell": {"In": 8, "Mg": 12, "O": 58, "Sn": 9, "Zn": 16}, "structure": {"method": "A learned potential's quench, last relaxed in r²SCAN+rVV10 by our DFT code.", "cubic_cell_side_angstrom": 10.858, "positions_angstrom": {"In": [[6.56, 1.14, 8.14], [1.19, 9.09, 7.84], [9.11, 3.57, 8.1], [7.91, 1.14, 4.88], [4.22, 9.23, 0.91], [8.71, 3.36, 2.6], [2.91, 1.52, 10.03], [1.94, 4.63, 2.12]], "Mg": [[4.32, 10.05, 8.2], [4.31, 3.1, 7.92], [9.61, 9.14, 5.87], [0.04, 7.82, 2.54], [4.89, 0.58, 5.05], [0.53, 1.17, 7.43], [6.35, 8.47, 9.61], [10.56, 3.96, 4.93], [5.36, 6.29, 3.16], [3.58, 8.68, 5.41], [3.22, 0.45, 2.41], [6.75, 8.83, 6.81]], "O": [[1.68, 8.34, 4.58], [10.61, 1.08, 0.55], [0.73, 2.5, 5.95], [6.42, 9.97, 8.35], [5.29, 7.43, 1.4], [7.88, 7.63, 10.56], [1.95, 2.95, 0.8], [2.55, 3.29, 8.89], [8.61, 5.72, 8.89], [10.64, 9.33, 1.32], [6.28, 3.21, 8.82], [2.94, 0.25, 5.54], [1.08, 8.44, 9.84], [7.98, 10.16, 5.65], [3.54, 9.39, 2.84], [2.46, 0.01, 0.6], [9.76, 10.25, 9.58], [2.26, 4.15, 4.13], [1.6, 6.71, 1.91], [7.73, 4.75, 6.81], [4.09, 4.94, 1.97], [10.76, 3.65, 2.83], [1.39, 0.9, 3.38], [7.9, 4.74, 1.29], [4.0, 1.83, 3.59], [3.98, 6.84, 4.49], [8.59, 1.54, 7.94], [0.13, 5.37, 10.65], [5.48, 4.56, 4.32], [6.33, 0.26, 3.64], [8.18, 7.64, 6.19], [2.21, 5.7, 6.52], [10.82, 2.42, 8.9], [5.29, 9.52, 5.67], [10.09, 5.97, 4.86], [9.29, 6.92, 1.85], [6.22, 1.83, 6.08], [4.43, 8.88, 9.81], [7.73, 9.74, 1.49], [7.37, 1.26, 10.62], [8.82, 3.38, 10.23], [1.58, 0.16, 8.89], [3.15, 8.63, 7.35], [4.41, 1.16, 8.6], [9.84, 8.86, 3.91], [4.91, 0.37, 1.09], [3.14, 6.14, 9.91], [6.93, 7.49, 3.57], [4.9, 4.89, 7.18], [10.74, 7.69, 7.0], [6.42, 2.72, 1.79], [3.44, 3.11, 6.18], [8.52, 3.16, 4.69], [0.21, 10.36, 6.43], [6.1, 5.25, 10.28], [8.65, 1.2, 2.69], [10.52, 4.61, 7.04], [5.92, 7.31, 8.09]], "Sn": [[9.07, 5.92, 0.09], [6.88, 3.43, 10.79], [3.76, 5.03, 5.44], [9.32, 1.35, 9.9], [6.46, 5.42, 8.29], [9.35, 6.24, 6.88], [2.37, 2.1, 4.81], [0.74, 10.24, 10.67], [6.76, 0.65, 1.7]], "Zn": [[6.61, 9.27, 4.24], [7.26, 7.77, 1.65], [1.52, 6.78, 10.67], [9.44, 10.25, 2.63], [0.59, 1.99, 1.99], [8.74, 7.12, 4.04], [3.81, 7.27, 8.57], [4.49, 5.93, 0.35], [9.02, 9.12, 0.08], [1.6, 3.98, 7.27], [1.01, 6.83, 5.56], [1.26, 10.25, 4.74], [4.83, 3.36, 2.82], [6.68, 3.71, 5.54], [0.97, 3.72, 10.05], [2.81, 7.64, 3.09]]}}, "density": {"method": "The volume that VASP's r²SCAN+rVV10 gave after the learned potential's quench.", "known_error": "It was 4% from the measured density (root mean square) in 45 oxide glasses and dense films.", "g_per_cm3": 5.52}, "thermal_conductivity": {"method": "Calculated by the harmonic theory of Allen and Feldman, in r²SCAN+rVV10 without spin, by our plane-wave PAW DFT code. That relaxed the cell's atoms again at its volume, to 0.003 eV/Å, and found its force constants by perturbation theory, at 500 eV and Γ. They were interpolated to 4×4×4 wavevectors, with the long-ranged forces of the Born charges. A mode's diffusivity sums its couplings to the others by the heat flux, and we gave that sum's delta function a Gaussian's standard deviation of 1.1 meV, which is four spacings of the lower half of the modes. The modes have Bose–Einstein statistics, and the structure is frozen at every temperature. Anharmonicity, the long free paths of sound waves, any electrons' heat and a film's interfaces are left out.", "known_error": "It usually reads low, and it failed its check on films. For about 55 bulk oxide glasses at room temperature, it gave a median 0.8 of the measured value, and 0.65 to 1.1 for eight in ten. About a quarter of those were measured as diffusivities, which we multiplied by our own heat capacities. For 19 oxide and nitride films the median was 0.8 too, but that range was 0.5 to 1.6, and it predicted the changes between one laboratory's films no better than assuming none. In–Zn and In–Ga–Zn oxides read 0.45 to 0.75, and no oxide of Hf or Zr could be checked. Other temperatures are nearly unchecked, and the cold values can be much lower still, as Si₃N₄'s was at 100 K.", "cautions": ["Some of these results are doubtful; see the notes after them."], "at_300_k_w_per_m_k": 0.813, "along_x_y_and_z_at_300_k_w_per_m_k": [0.775, 0.848, 0.815], "by_temperature_w_per_m_k": {"100 K": 0.435, "150 K": 0.585, "200 K": 0.691, "250 K": 0.763, "300 K": 0.813, "400 K": 0.872, "500 K": 0.904, "600 K": 0.923}, "notes_on_the_results": {"cautions": ["In this cell, some interpolated modes away from Γ are imaginary, and are left out."]}}, "dielectric_response": {"method": "Perturbation theory in r²SCAN+rVV10 by our DFT code, on a shifted 2×2×2 mesh, with the ions' part from the harmonic modes at Γ. One soft mode can dominate that part in a cell.", "known_error": "These weren't themselves checked against measurements. In 356 oxide cells both constants were a median 2% above those of a method in VASP, whose static constant erred by about 25% against measured oxides. That one was 1.6 to 1.8 times too high for five of nine films with much La or Zr, and only 0.4 to 0.6 of the four highest measured constants, those of Nb₂O₅, SrTa₂O₆, LaLuO₃ and a bismuth borate.", "electronic_dielectric_constant": 3.99, "static_dielectric_constant": 12.7, "mean_born_charges_e": {"In": 3.1, "Mg": 2.08, "O": -2.03, "Sn": 3.83, "Zn": 2.08}}, "notes_on_the_results": {"remarks": ["1 of the 6 melts showed Bragg peaks at first, and ended amorphous only when cooled again, faster."]}, "run_times": ["r²SCAN+rVV10 relaxation, perturbation theory with a field and Allen–Feldman sums in our DFT code (103 atoms): 643 s on 16 vCPUs (AMD EPYC)."]}